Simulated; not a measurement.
{"formula": "Nb2FeRuSb2", "space_group": "Pm", "property": "refractive index and optical absorption", "method": {"name": "r²SCAN by independent particles, moved to HSE06's gap, without excitons, local fields, phonons or spin–orbit coupling", "program": "dft", "known_error": "In our tests on 54 crystals with direct gaps over 1.2 eV, it missed the refractive index measured below the gap by 3% on average, while Abbe numbers were about a quarter too high, and absorption near the edge was often only half the measured."}, "notes": ["If p, d or f levels of Sb form a band edge, spin–orbit coupling mixes them, which can brighten a weak or forbidden transition, though not one that parity forbids, and can shrink the spread between polarisations.", "The onsets share the error of HSE06's gap. In our tests on eight compounds of Cr, Fe, Co or Ni without moments, HSE06's gap was always wider than the measured one, by 0.5 to 2.3 eV, about as much as it lay above plain r²SCAN's.", "The remaining notes are on the crystal's structure and ground state.", "r²SCAN puts the magnetic metals Cr, Fe and Co too low in energy beside many of their compounds, so one that has been made can seem unstable, most of all where that element is among its competing phases."], "caution": "Some of these results are doubtful; see the notes after them.", "structure": {"cell": {"a": 7.414, "b": 4.271, "c": 14.187, "beta": 99.87}, "sites": [["Nb", "1a", 0, 0, 0], ["Nb", "1a", 0.2429, 0, 0.7509], ["Nb", "1a", 0.4916, 0, 0.5025], ["Nb", "1a", 0.7459, 0, 0.2431], ["Nb", "1b", 0.0042, 0.5, 0.5035], ["Nb", "1b", 0.2452, 0.5, 0.2435], ["Nb", "1b", 0.4999, 0.5, 0.0033], ["Nb", "1b", 0.757, 0.5, 0.7548], ["Fe", "1a", 0.1857, 0, 0.5649], ["Fe", "1a", 0.6863, 0, 0.0624], ["Fe", "1a", 0.9395, 0, 0.8155], ["Fe", "1b", 0.1859, 0.5, 0.061], ["Ru", "1a", 0.4324, 0, 0.3092], ["Ru", "1b", 0.4364, 0.5, 0.8149], ["Ru", "1b", 0.6864, 0.5, 0.5661], ["Ru", "1b", 0.9355, 0.5, 0.3096], ["Sb", "1a", 0.1233, 0, 0.3799], ["Sb", "1a", 0.3708, 0, 0.1189], ["Sb", "1a", 0.6331, 0, 0.879], ["Sb", "1a", 0.8816, 0, 0.6299], ["Sb", "1b", 0.1191, 0.5, 0.878], ["Sb", "1b", 0.3658, 0.5, 0.6254], ["Sb", "1b", 0.6234, 0.5, 0.3759], ["Sb", "1b", 0.8724, 0.5, 0.1187]], "relaxed_in": "r²SCAN", "starting_structure": "a calculated one from the Open Quantum Materials Database"}, "values": {"refractive_index_at_long_wavelengths": 4.35, "electronic_permittivity": 18.9, "refractive_index_at_589_nm": 6.28, "refractive_index_at_589_nm_by_polarisation": {"at 46° from a": 6.23, "at 36° from c": 6.29, "along b": 6.31}, "birefringence_at_long_wavelengths": 0.021, "birefringence_at_589_nm": 0.088, "abbe_number": null, "onset_of_direct_absorption_at_1_per_μm_eV": 1.92, "onset_above_band_gap_eV": 0.9, "onset_of_direct_absorption_at_10_per_μm_eV": 2.18, "direct_absorption_at_589_nm_per_μm": 3.7, "efficiency_of_an_ideal_solar_cell_0.5_μm_thick_by_direct_absorption_percent": 13.8}, "ground_state": {"method": "r²SCAN", "program": "dft", "energy_above_hull_meV_per_atom": 15, "magnetic_order": "none"}, "notes_on_the_results": {"notes": ["Every transition is moved up by 0.49 eV, which makes the least direct gap 1.02 eV, as in HSE06. That is also its band gap.", "The transition across r²SCAN's least direct gap, at Γ, is forbidden or nearly so: its Kane energy 2|p|²/m is under 0.01 eV. The first transition at that point whose mean Kane energy is 1 eV or more lies 1.44 eV higher.", "Direct absorption that is under 1 per μm, but can still matter in a thick piece, begins at the least direct gap of 1.02 eV.", "Some polarisation reaches 1 per μm at 1.79 eV, and at 1.98 eV all of them do, a spread of 0.19 eV. The first polarisation lies at 3° from c and the last along b, 90° apart.", "Up to 8 eV, the mean ε₂, smoothed by 0.1 eV, has a peak of 37 at 2.5 eV.", "Light of 589 nm lies above the direct gap, so the index there is the real part of a complex one, which we haven't tested and which can change fast with the wavelength. The mean index rises by 0.0853 from 656 to 486 nm, for an Abbe number of 62.2, which doesn't count, since the crystal absorbs at or near those wavelengths.", "Sunlight (AM1.5G) offers 47.0 mA/cm² above the band gap of 1.02 eV, of which a film 500 nm thick on a mirror, with no reflection at its front, absorbs 21.2. With only the radiative loss of a perfect absorber with that gap, a film's efficiency would be 13.8%.", "The remaining notes are on the crystal's structure and ground state.", "Without spin–orbit coupling, a narrow gap in r²SCAN of a compound of Sb, Te, Hg or Tl can be too wide as well as too narrow."]}, "run_times": {"this_property": ["HSE06 single point with band energies (24 atoms, 40 k-points, bands at 3 k-points): 80 s on 32 vCPUs (AMD EPYC).", "r²SCAN single point with independent-particle optics (24 atoms, 64 k-points, 343 bands, k·p interpolation between the k-points): 2.3 min on 16 vCPUs (AMD EPYC).", "r²SCAN single point with independent-particle optics (24 atoms, 64 k-points, 1 k-point for the optics, 113 empty bands): 80 s on 16 vCPUs (AMD EPYC).", "Together these used 1.7 vCPU-hours."]}}